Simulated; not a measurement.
{"formula": "Y6PtAs2S3", "space_group": "C2/m", "property": "orbital make-up of the electronic states", "method": {"name": "r²SCAN, with Löwdin's projections of the states", "program": "our DFT code", "known_error": "In our tests on 61 crystals, our DFT code and VASP agreed within 0.05 eV on a centre and 1 point on a share nine times in ten, but another choice of orbitals often changes a share by 10 to 60% of itself, and typically moves a centre by 0.1 eV, or by 0.3 for an early metal's d and 0.7 for a metal's p."}, "notes": ["Our DFT code projects the states on free atoms' orbitals, made orthogonal by Löwdin's method, and our own script averages over energy, so counts and shares are approximate.", "A shell's centre is the mean energy of the middle 80% of its filled states, over all its element's atoms, and its marks are the means around their 10% and 90% points. Its count includes its share of the bonds, so a formally empty shell has one too.", "Energies are from the Fermi level, and states are counted down to −12 eV, or −17 for Y 4d, As 4s, As 4p and S 3p. A shell may have gaps between its marks, so its centre is a mean and needn't be a level. Weight in a distant band can pull a mark far out, and the centre too.", "Densities of states are of both spins, and are converged to about 5%, except beside narrow peaks and in dips. Those at the Fermi level are averaged over about 0.1 eV, so beside a steep edge they take in its tail.", "The rest of the states lies in shells that aren't named, such as most elements' outer s, or in no orbital, as between the atoms. Most metals' empty p shells aren't projected on, so their neighbours' counts and shares take in part of that weight.", "The d shell of Y is wide enough to take in part of the neighbours' states, so its weight in the filled states and at the Fermi level can be too high.", "These states are calculated without spin–orbit coupling, which would split Pt 5d."], "structure": {"cell": {"a": 17.603, "b": 3.995, "c": 8.078, "beta": 103.7}, "sites": [["Y", "4i", 0.1661, 0, 0.0816], ["Y", "4i", 0.1674, 0, 0.5825], ["Y", "4i", 0.4983, 0, 0.2454], ["Pt", "2a", 0, 0, 0], ["As", "4i", 0.3339, 0, 0.6669], ["S", "2c", 0, 0, 0.5], ["S", "4i", 0.3299, 0, 0.1678]], "relaxed_in": "r²SCAN", "starting_structure": "a calculated one from the Alexandria database"}, "values": {"filled_shells": {"Y 4d": {"electrons_per_atom": 2.0, "centre_eV": null, "lower_mark_eV": null, "upper_mark_eV": -0.3}, "Pt 5d": {"electrons_per_atom": 9.0, "centre_eV": -3.65, "lower_mark_eV": -4.3, "upper_mark_eV": -2.9}, "As 4s": {"electrons_per_atom": 1.5, "centre_eV": -11.24, "lower_mark_eV": -11.5, "upper_mark_eV": -10.7}, "As 4p": {"electrons_per_atom": 3.9, "centre_eV": -3.07, "lower_mark_eV": -4.5, "upper_mark_eV": -2.2}, "S 3p": {"electrons_per_atom": 4.7, "centre_eV": -5.03, "lower_mark_eV": -5.9, "upper_mark_eV": -3.7}}, "states_at_the_fermi_level_per_eV_per_atom": 0.5, "mean_states_per_eV_per_atom_in_ranges_from_the_fermi_level": {"−1.5 to 0 eV": 0.22, "−0.3 to 0 eV": 0.42, "0 to 0.3 eV": 0.41, "0 to 1.5 eV": 0.47}, "shares_at_the_fermi_level_percent": {"Y 4d": 77, "S 3p": 3, "As 4p": 3, "Pt 5d": 2, "the rest": 14}, "states_at_the_fermi_level_per_eV_per_atom_of_its_element": {"Y 4d": 0.77, "Pt 5d": 0.12, "As 4s": 0.004, "As 4p": 0.092, "S 3p": 0.069}}, "ground_state": {"method": "r²SCAN", "program": "our DFT code", "energy_above_hull_meV_per_atom": 41, "magnetic_order": "none"}, "notes_on_the_results": {"notes": ["Part of Y 4d lies far down, among the s bands, which pull its lower mark down to −9.2 eV, and can pull its centre too, which comes out at −3.39 eV, so neither is given as a value.", "Within 1.5 eV of the Fermi level the density of states, per eV and atom and averaged over about 0.1 eV, is highest (0.61) at the upper end of that range. Unaveraged, it is under 0.002, as in a gap or a very light band, from about −1.67 to −1.02 eV."]}, "run_times": {"this_property": ["Our DFT code, r²SCAN single point with density of states (12 atoms, 405 k-points, 2,601-point k-mesh for the density of states): 97 s on 16 vCPUs (AMD EPYC)."]}}